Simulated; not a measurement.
{"formula": "Er2Mo3O10(SeO3)2·H2O", "space_group": "P2_1/m", "property": "orbital make-up of the electronic states", "method": {"name": "r²SCAN, with Löwdin's projections of the states", "program": "our DFT code", "known_error": "In our tests on 61 crystals, our DFT code and VASP agreed within 0.05 eV on a centre and 1 point on a share nine times in ten, but another choice of orbitals often changes a share by 10 to 60% of itself, and typically moves a centre by 0.1 eV, or by 0.3 for an early metal's d and 0.7 for a metal's p."}, "notes": ["Our DFT code projects the states on free atoms' orbitals, made orthogonal by Löwdin's method, and our own script averages over energy, so counts and shares are approximate.", "A shell's centre is the mean energy of the middle 80% of its filled states, over all its element's atoms, and its marks are the means around their 10% and 90% points. Its count includes its share of the bonds, so a formally empty shell has one too.", "What a shell has below the lowest energy that is counted, as in the 2s bands of N, O and F, is left out, so its count can be short.", "Energies are from the valence-band top, and states are counted down to −12 eV. A shell may have gaps between its marks, so its centre is a mean and needn't be a level. Weight in a distant band can pull a mark far out, and the centre too.", "The shares of the highest filled and the lowest empty state are means over any states that are degenerate with them. Those within 0.3 eV can differ, since a flatter band nearby can outweigh that state.", "The rest of the states lies in shells that aren't named, such as most elements' outer s, or in no orbital, as between the atoms. Most metals' empty p shells aren't projected on, so their neighbours' counts and shares take in part of that weight.", "The d shell of Er is wide enough to take in part of the neighbours' states, so its weight in the filled states can be too high.", "These states are calculated without spin–orbit coupling, which would split Se 4p.", "The remaining notes are on the crystal's structure and ground state.", "Er is calculated as trivalent, with its 4f electrons held in the core, so their moment and levels are left out. Its PAW file is pslibrary's, regenerated with an added f projector that was set by agreement with VASP.", "The gap in r²SCAN is typically 20 to 30% too narrow, by our tests."], "values": {"filled_shells": {"Er 5d": {"electrons_per_atom": 1.1, "centre_eV": -3.91, "lower_mark_eV": -6.5, "upper_mark_eV": -1.6}, "Mo 4d": {"electrons_per_atom": 3.3, "centre_eV": -5.04, "lower_mark_eV": -6.8, "upper_mark_eV": -3.3}, "H 1s": {"electrons_per_atom": 0.4, "centre_eV": -7.13, "lower_mark_eV": -7.6, "upper_mark_eV": -4.8}, "Se 4p": {"electrons_per_atom": 2.1, "centre_eV": -4.96, "lower_mark_eV": -6.8, "upper_mark_eV": -1.4}, "O 2p": {"electrons_per_atom": 4.8, "centre_eV": -3.24, "lower_mark_eV": -6.2, "upper_mark_eV": -1.2}}, "shares_within_0.3_eV_of_the_valence_band_top_percent": {"O 2p": 73, "Se 4p": 12, "Er 5d": 2, "Mo 4d": 1, "the rest": 12}, "shares_within_0.3_eV_of_the_conduction_band_bottom_percent": {"Mo 4d": 65, "O 2p": 27, "Er 5d": 2, "the rest": 5}, "shares_of_the_highest_filled_state_percent": {"O 2p": 73, "Se 4p": 13, "Er 5d": 2, "Mo 4d": 1, "the rest": 11}, "shares_of_the_lowest_empty_state_percent": {"Mo 4d": 66, "O 2p": 26, "Er 5d": 3, "Se 4p": 1, "the rest": 4}}, "structure": {"cell": {"a": 6.721, "b": 7.171, "c": 14.084, "beta": 99.53}, "sites": [["Er", "2e", 0.116, 0.25, 0.039], ["Er", "2e", 0.7551, 0.25, 0.6232], ["Mo", "2e", 0.6321, 0.25, 0.1668], ["Mo", "4f", 0.2905, 0.0042, 0.6365], ["H", "4f", 0.2509, 0.1431, 0.8559], ["Se", "2e", 0.2412, 0.25, 0.3082], ["Se", "2e", 0.7087, 0.25, 0.8837], ["O", "2e", 0.1995, 0.25, 0.8877], ["O", "2e", 0.2993, 0.25, 0.1963], ["O", "2e", 0.4097, 0.25, 0.6295], ["O", "2e", 0.4761, 0.25, 0.0552], ["O", "2e", 0.7302, 0.25, 0.3238], ["O", "2e", 0.788, 0.25, 0.7767], ["O", "2e", 0.8744, 0.25, 0.1373], ["O", "4f", 0.0471, 0.0741, 0.6433], ["O", "4f", 0.1494, 0.573, 0.0549], ["O", "4f", 0.2675, 0.5675, 0.5177], ["O", "4f", 0.3794, 0.0604, 0.356], ["O", "4f", 0.3769, 0.5048, 0.7859]], "relaxed_in": "r²SCAN", "starting_structure": "a measured one from the Crystallography Open Database"}, "ground_state": {"method": "r²SCAN", "program": "our DFT code", "energy_above_hull_meV_per_atom": 0, "magnetic_order_without_4f_moments": "none"}, "run_times": {"this_property": ["Our DFT code, r²SCAN single point with density of states (52 atoms, 48 k-points, 288-point k-mesh for the density of states): 3.5 min on 16 vCPUs (AMD EPYC)."]}}